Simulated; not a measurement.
{"formula": "C", "space_group": "P6_3/mmc", "property": "the elastic constants, and the bulk, shear and Young's moduli", "method": {"name": "small strains, starting from the crystal as relaxed in MS2", "program": "VASP 6.6.1", "run_in": "MS2", "as_run": ["VASP strained the relaxed crystal, in MS2."], "by_quantity": ["elastic constant C₁₁, elastic constant C₁₂, elastic constant C₁₃, elastic constant C₃₃, elastic constant C₄₄, elastic constant C₆₆: MS2; from a calculation that gave no moduli"], "in_general": "The cell is strained slightly along each independent direction, its atoms are relaxed, and the elastic constants are read from the stresses, in the ground state's own method and magnetic order. The moduli are Hill's means for a dense polycrystal at 0 K. They say how a perfect crystal gives at first, and nothing of when it yields or breaks. Our DFT code, VASP or ABINIT gives the forces and stresses, and our own scripts fit the constants to them. Outside our DFT code they also relax the atoms, and they correct VASP's stress for its cutoff."}, "notes": ["VASP strained the relaxed crystal, in MS2."], "caution": "Some of these results are doubtful; see the notes after them.", "values": {"bulk_modulus_in_GPa": null, "shear_modulus_in_GPa": null, "Young's_modulus_in_GPa": null}, "structure": {"cell": {"a": 2.454, "c": 7.185}, "sites": [["C", "2b", 0, 0, 0.25], ["C", "2c", "1/3", "2/3", 0.25]], "relaxed_in": "MS2", "starting_structure": "a measured one from the Crystallography Open Database"}, "notes_on_the_results": {"notes": ["Elastic constants in GPa (atoms relaxed under strains of about 1%, x along a and y in the plane of a and b): C₁₁ = 1037, C₁₂ = 190, C₁₃ = −1.7, C₃₃ = 12.2, C₄₄ = 1.7.", "Hill's mean would give a bulk modulus of 143 GPa and a shear modulus of 108 GPa. Those may be far off, and don't count as results, since the strain ε₄ costs too little to tell whether the crystal is mechanically stable."]}, "run_times": {"this_calculation": ["The learned potential PET-OMat, finite-difference Hessian to precondition DFT's relaxation, 4 runs (4 atoms): 1 to 10 s each on 4 vCPUs (AMD EPYC), summing to 20 s.", "VASP, MS2 relaxation in a fixed cell for the elastic constants, 4 runs (4 atoms, 9,900 k-points): from 43 s (1 step) to 46 min (8 steps) on 16 vCPUs, summing to 57 min.", "Together these used 15 vCPU-hours."]}}